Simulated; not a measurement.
{"formula": "K3Mg2CdCl9", "space_group": "P-3m1", "property": "refractive index and optical absorption", "method": {"name": "r²SCAN+rVV10 by independent particles, moved to HSE06's gap, without excitons, local fields, phonons or spin–orbit coupling", "program": "dft", "known_error": "In our tests on 54 crystals with direct gaps over 1.2 eV, it missed the refractive index measured below the gap by 3% on average, while Abbe numbers were about a quarter too high, and absorption near the edge was often only half the measured."}, "notes": ["The onsets rest on HSE06's gap, which is too narrow in such halides, and leave out excitons, which lower a real edge and so take back part of that error. In our tests on five, that gap lay from 1.5 eV under the measured edge of absorption to 0.3 above it.", "The remaining notes are on the crystal's structure and ground state.", "The gap of a halide in r²SCAN+rVV10 is typically 25 to 35% too narrow, by our tests."], "structure": {"cell": {"a": 7.083, "c": 8.687}, "sites": [["K", "1a", 0, 0, 0], ["K", "2d", "1/3", "2/3", 0.3343], ["Mg", "2d", "1/3", "2/3", 0.84], ["Cd", "1b", 0, 0, 0.5], ["Cl", "3e", 0.5, 0, 0], ["Cl", "6i", 0.1706, 0.8294, 0.673]], "relaxed_in": "r²SCAN+rVV10", "starting_structure": "a calculated one from the Alexandria database"}, "values": {"refractive_index_at_long_wavelengths": 1.68, "electronic_permittivity": 2.83, "refractive_index_at_589_nm": 1.7, "refractive_index_at_589_nm_by_polarisation": {"across c": 1.7, "along c": 1.71}, "birefringence_at_long_wavelengths": 0.001, "birefringence_at_589_nm": 0.001, "abbe_number": 45, "onset_of_direct_absorption_at_1_per_μm_eV": 5.36, "onset_above_band_gap_eV": 0.49, "onset_of_direct_absorption_at_10_per_μm_eV": 6.49, "direct_absorption_at_589_nm_per_μm": 0, "efficiency_of_an_ideal_solar_cell_0.5_μm_thick_by_direct_absorption_percent": 0.0}, "ground_state": {"method": "r²SCAN+rVV10", "program": "dft", "energy_above_hull_meV_per_atom": 40, "magnetic_order": "none"}, "notes_on_the_results": {"notes": ["Every transition is moved up by 0.71 eV, which makes the least direct gap 5.04 eV, as in HSE06. The band gap in HSE06 is 4.87 eV, and without phonons nothing is absorbed between the two.", "The transition across r²SCAN+rVV10's least direct gap, at Γ, is forbidden or nearly so: its Kane energy 2|p|²/m is under 0.01 eV. The first transition at that point whose mean Kane energy is 1 eV or more lies 0.31 eV higher.", "Direct absorption that is under 1 per μm, but can still matter in a thick piece, begins at the least direct gap of 5.04 eV.", "Up to 12 eV, the mean ε₂, smoothed by 0.1 eV, has peaks of 0.60 at 6.6 eV, 3.6 at 8.4 eV and 5.1 at 9.8 eV."]}, "run_times": {"this_property": ["HSE06 single point with band energies (15 atoms, 18 k-points, bands at 2 k-points): 29 s on 16 vCPUs (Intel Xeon).", "r²SCAN+rVV10 single point with independent-particle optics (15 atoms, 4×4×4 k-mesh, 134 bands, k·p interpolation between the k-points): 93 s on 4 vCPUs (Intel Xeon).", "r²SCAN+rVV10 single point with independent-particle optics (15 atoms, 4×4×4 k-mesh, 1 k-point for the optics, 35 empty bands): 38 s on 4 vCPUs (Intel Xeon).", "Together these used 16 vCPU-minutes."]}}